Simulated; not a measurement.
{"material": "amorphous Ge₀.₉Mg₀.₁O₁.₉ on Ga₂AsP", "family": "amorphous insulators on silicon, germanium and other cubic channels", "design": {"channel": "Ga2AsP", "host": "Ge", "guest": "Mg", "share": 0.1, "nitrogen": 0}, "what": "one cell of amorphous Ge₀.₉Mg₀.₁O₁.₉", "formula": "Mg4Ge36O76", "method": "Quenched from the melt with the learned potential PET-MAD, which also gave the vibrations, and relaxed with its cell in r²SCAN (our DFT code). The gap with vibrations is from one snapshot, so its difference from the gap at rest is noisy. A gap is at Γ. It passes over one filled level for every 20 anions, and up to as many empty ones that are spread over fewer than ten atoms. The optical permittivity is from r²SCAN in VASP.", "check_against_measurements": {"summary": "This method failed its check, against internal photoemission from one group on 12 channels and photoemission from seven groups on silicon. Between channels, a change in the insulator's conduction edge over the channel's valence edge was 0.68 eV off (root mean square), where 0.5 was allowed and predicting no change gives 0.70. A change of insulator was 0.69 eV off for electrons, against 0.64, and 0.87 for holes, against 0.92. Without silica, both were about twice as far off as predicting no change. Against internal photoemission, the conduction edges of insulators other than silica lay 0.5 eV too low on silicon, on average, and 0.5 eV too high on germanium. Barriers for holes were 0.7 eV too high on average, and Al₂O₃'s and HfO₂'s on silicon 0.9 to 2.3 eV too high. Nine of the alloy channels weren't compared, SiGe among them. The channel's gap, which the barrier for electrons subtracts, is unchecked, as are the density, the permittivity and the bonds.", "properties": {}}, "caveats": ["By our own rule, a cell is partly crystallised if its cations' strongest Bragg peak is over half a perfect crystal's. Glassy ones have 0.15 to 0.4 of it, and some lie between.", "The hybrid's gaps of these glasses can miss those of real films by about 2 eV either way. Silica's is 9.9 eV against a measured 8.9 (Afanas'ev and Stesmans, 2000)."], "quench_ps": 14.4, "partly_crystallised": false, "density_g_cm3": 3.429, "optical_permittivity_zz": 2.538, "gap_ev": {"r2scan": 3.331, "hse06": 4.53, "dielectric_dependent_pbe0": 6.806, "dielectric_dependent_pbe0_with_vibrations": 6.481}, "cations": {"Ge": {"anions_around": 4.056, "median_bond_angstrom": 1.749}, "Mg": {"anions_around": 4.25, "median_bond_angstrom": 2.006}}, "largest_force_left_ev_angstrom": 0.022, "structure_from_learned_potential": {"lattice_angstrom": [[12.405, 0.0, 0.0], [0.0, 12.405, 0.0], [0.0, 0.0, 12.405]], "sites_fractional": [["O", 0.2779, 0.8375, 0.7985], ["Ge", 0.8415, 0.3439, 0.1827], ["O", 0.4067, 0.0773, 0.8627], ["O", 0.169, 0.9832, 0.4905], ["Ge", 0.0044, 0.4132, 0.6474], ["O", 0.2545, 0.0963, 0.0291], ["Mg", 0.8005, 0.925, 0.857], ["O", 0.2588, 0.6251, 0.7275], ["Ge", 0.7797, 0.3955, 0.7843], ["O", 0.3604, 0.0643, 0.4012], ["O", 0.7878, 0.2548, 0.7772], ["Ge", 0.9324, 0.7168, 0.9558], ["O", 0.9334, 0.2653, 0.1107], ["Ge", 0.7101, 0.1567, 0.4876], ["O", 0.4149, 0.4068, 0.3841], ["O", 0.5241, 0.4916, 0.8907], ["Ge", 0.5076, 0.9054, 0.2], ["Ge", 0.5021, 0.0888, 0.3754], ["O", 0.1823, 0.0702, 0.808], ["Mg", 0.5581, 0.6836, 0.1702], ["O", 0.194, 0.4568, 0.3496], ["O", 0.4388, 0.5913, 0.0748], ["O", 0.6744, 0.6806, 0.5899], ["O", 0.9076, 0.4381, 0.7468], ["O", 0.5605, 0.5094, 0.5147], ["Ge", 0.1507, 0.0498, 0.9446], ["O", 0.3407, 0.0387, 0.6393], ["O", 0.5516, 0.5831, 0.2898], ["Ge", 0.0267, 0.99, 0.2446], ["O", 0.0778, 0.8624, 0.1995], ["O", 0.7694, 0.8595, 0.7164], ["Ge", 0.8394, 0.3783, 0.4541], ["O", 0.5637, 0.1359, 0.4927], ["O", 0.4693, 0.673, 0.6718], ["O", 0.5477, 0.9653, 0.3244], ["O", 0.4807, 0.744, 0.4498], ["O", 0.7612, 0.062, 0.5685], ["Ge", 0.7286, 0.1631, 0.8683], ["Ge", 0.3844, 0.0403, 0.0101], ["O", 0.2259, 0.522, 0.1251], ["O", 0.3362, 0.5797, 0.5128], ["Ge", 0.5352, 0.7552, 0.5789], ["Ge", 0.2045, 0.5629, 0.2576], ["O", 0.1481, 0.9092, 0.9688], ["Ge", 0.926, 0.1356, 0.0553], ["Ge", 0.9347, 0.8302, 0.4048], ["Mg", 0.6729, 0.9793, 0.663], ["O", 0.0075, 0.6365, 0.8644], ["O", 0.8124, 0.1129, 0.9731], ["O", 0.2972, 0.5, 0.9147], ["O", 0.9652, 0.3745, 0.5185], ["Ge", 0.2112, 0.2838, 0.624], ["O", 0.6353, 0.3766, 0.3471], ["O", 0.8489, 0.4735, 0.1254], ["Ge", 0.6406, 0.2538, 0.2782], ["Ge", 0.2994, 0.4595, 0.4445], ["O", 0.904, 0.7502, 0.2914], ["O", 0.3039, 0.2403, 0.7196], ["O", 0.9276, 0.0377, 0.155], ["O", 0.8726, 0.6571, 0.673], ["Ge", 0.3806, 0.7391, 0.3538], ["Ge", 0.2663, 0.837, 0.939], ["O", 0.8068, 0.6493, 0.9636], ["Ge", 0.5321, 0.4908, 0.0309], ["Ge", 0.402, 0.433, 0.8463], ["O", 0.2505, 0.7116, 0.001], ["O", 0.2069, 0.1921, 0.5176], ["O", 0.0762, 0.764, 0.6972], ["O", 0.3226, 0.6191, 0.3119], ["O", 0.9507, 0.9632, 0.3633], ["O", 0.687, 0.4658, 0.7018], ["O", 0.3998, 0.4535, 0.7085], ["O", 0.757, 0.4272, 0.9201], ["Ge", 0.3027, 0.5847, 0.0259], ["Ge", 0.1828, 0.8456, 0.4739], ["O", 0.6465, 0.5587, 0.076], ["O", 0.8329, 0.8131, 0.4983], ["O", 0.3846, 0.8988, 0.9818], ["O", 0.6222, 0.2449, 0.9078], ["O", 0.264, 0.7937, 0.5759], ["Ge", 0.2165, 0.7566, 0.7036], ["O", 0.7008, 0.0397, 0.8101], ["Ge", 0.7957, 0.7626, 0.6231], ["Ge", 0.6835, 0.5304, 0.5769], ["O", 0.6006, 0.8363, 0.1266], ["Ge", 0.7754, 0.5262, 0.0182], ["O", 0.7547, 0.289, 0.5235], ["Ge", 0.504, 0.2534, 0.9808], ["O", 0.397, 0.9903, 0.164], ["O", 0.9079, 0.8477, 0.9283], ["O", 0.4383, 0.781, 0.2338], ["O", 0.484, 0.1346, 0.0501], ["Ge", 0.5391, 0.4775, 0.3749], ["O", 0.0593, 0.7832, 0.4591], ["O", 0.994, 0.6817, 0.0779], ["Ge", 0.3129, 0.1049, 0.7641], ["O", 0.7263, 0.1623, 0.3457], ["O", 0.8738, 0.3588, 0.3191], ["O", 0.0324, 0.1192, 0.9647], ["O", 0.4026, 0.3009, 0.894], ["Mg", 0.2774, 0.9938, 0.2708], ["O", 0.79, 0.5085, 0.4877], ["O", 0.2445, 0.4024, 0.5601], ["Ge", 0.3666, 0.5777, 0.6499], ["O", 0.0647, 0.5414, 0.6506], ["O", 0.5146, 0.1896, 0.2749], ["Ge", 0.0147, 0.7369, 0.2032], ["O", 0.5663, 0.8823, 0.6086], ["O", 0.1418, 0.0618, 0.2587], ["O", 0.2751, 0.8394, 0.363], ["Ge", 0.0038, 0.6447, 0.7243], ["O", 0.7141, 0.2834, 0.1609], ["O", 0.0951, 0.6451, 0.273], ["Ge", 0.2756, 0.0709, 0.519], ["O", 0.514, 0.3601, 0.0786], ["O", 0.0912, 0.3118, 0.6919]]}, "structure_after_r2scan": {"lattice_angstrom": [[12.776, 0.267, 0.004], [0.267, 12.16, 0.049], [0.004, 0.049, 12.247]], "sites_fractional": [["O", 0.266, 0.8326, 0.8034], ["Ge", 0.8341, 0.3399, 0.1834], ["O", 0.4098, 0.0584, 0.8543], ["O", 0.1765, 0.9888, 0.4755], ["Ge", 0.9987, 0.4061, 0.6485], ["O", 0.2692, 0.107, 0.0199], ["Mg", 0.8071, 0.9372, 0.8578], ["O", 0.2643, 0.6183, 0.7248], ["Ge", 0.7795, 0.405, 0.7858], ["O", 0.3618, 0.0675, 0.3919], ["O", 0.7695, 0.2633, 0.7697], ["Ge", 0.9199, 0.7126, 0.9599], ["O", 0.923, 0.2599, 0.1075], ["Ge", 0.6922, 0.1688, 0.4905], ["O", 0.4201, 0.3998, 0.4011], ["O", 0.5326, 0.4916, 0.8924], ["Ge", 0.5097, 0.9069, 0.2024], ["Ge", 0.4972, 0.0985, 0.3692], ["O", 0.1883, 0.0669, 0.8062], ["Mg", 0.5472, 0.6843, 0.1654], ["O", 0.2047, 0.4444, 0.3552], ["O", 0.4362, 0.5853, 0.0793], ["O", 0.6757, 0.6957, 0.5825], ["O", 0.9084, 0.4288, 0.7535], ["O", 0.5652, 0.5172, 0.5208], ["Ge", 0.1629, 0.0582, 0.9472], ["O", 0.3398, 0.0342, 0.6318], ["O", 0.5113, 0.6072, 0.3133], ["Ge", 0.036, 0.9762, 0.2313], ["O", 0.0792, 0.8385, 0.2], ["O", 0.7684, 0.8674, 0.718], ["Ge", 0.8314, 0.3787, 0.4548], ["O", 0.5507, 0.1515, 0.4887], ["O", 0.4721, 0.6799, 0.6731], ["O", 0.5523, 0.9736, 0.322], ["O", 0.4695, 0.7703, 0.4567], ["O", 0.744, 0.0737, 0.5757], ["Ge", 0.734, 0.1678, 0.8695], ["Ge", 0.3906, 0.0328, 0.005], ["O", 0.2285, 0.507, 0.1234], ["O", 0.3467, 0.5833, 0.5069], ["Ge", 0.5316, 0.7694, 0.582], ["Ge", 0.2025, 0.5501, 0.2569], ["O", 0.156, 0.9175, 0.9836], ["Ge", 0.9369, 0.1316, 0.0451], ["Ge", 0.9422, 0.8346, 0.4059], ["Mg", 0.6641, 0.9877, 0.6726], ["O", 0.9826, 0.6216, 0.8659], ["O", 0.8401, 0.1035, 0.9459], ["O", 0.3145, 0.4832, 0.9172], ["O", 0.9508, 0.3632, 0.5239], ["Ge", 0.2143, 0.2869, 0.6276], ["O", 0.6243, 0.3998, 0.3246], ["O", 0.8409, 0.4751, 0.1328], ["Ge", 0.6315, 0.2645, 0.273], ["Ge", 0.3023, 0.4567, 0.4529], ["O", 0.9063, 0.7457, 0.3005], ["O", 0.3035, 0.2387, 0.7253], ["O", 0.9389, 0.0233, 0.1373], ["O", 0.8713, 0.66, 0.6641], ["Ge", 0.3929, 0.7192, 0.3506], ["Ge", 0.2646, 0.8326, 0.9457], ["O", 0.7921, 0.6615, 0.9782], ["Ge", 0.5319, 0.4849, 0.0339], ["Ge", 0.4207, 0.4277, 0.8404], ["O", 0.2474, 0.7014, 0.0011], ["O", 0.2181, 0.2035, 0.5119], ["O", 0.0717, 0.7563, 0.7104], ["O", 0.3103, 0.6194, 0.3002], ["O", 0.9603, 0.9658, 0.3532], ["O", 0.6948, 0.4882, 0.7047], ["O", 0.42, 0.4564, 0.7024], ["O", 0.759, 0.4357, 0.9232], ["Ge", 0.3052, 0.5725, 0.0278], ["Ge", 0.1878, 0.8449, 0.4679], ["O", 0.6382, 0.5542, 0.0866], ["O", 0.8408, 0.8324, 0.5003], ["O", 0.3823, 0.8862, 0.9855], ["O", 0.6501, 0.2461, 0.9504], ["O", 0.2545, 0.7946, 0.5825], ["Ge", 0.208, 0.7508, 0.7083], ["O", 0.6928, 0.0463, 0.8181], ["Ge", 0.7953, 0.773, 0.6194], ["Ge", 0.6872, 0.5441, 0.574], ["O", 0.6012, 0.8324, 0.1301], ["Ge", 0.7672, 0.5324, 0.0261], ["O", 0.7342, 0.3046, 0.5205], ["Ge", 0.5187, 0.244, 0.9832], ["O", 0.4009, 0.9942, 0.1612], ["O", 0.9087, 0.8471, 0.9271], ["O", 0.4344, 0.7869, 0.2321], ["O", 0.498, 0.1159, 0.0359], ["Ge", 0.5279, 0.4841, 0.3864], ["O", 0.0654, 0.7873, 0.4608], ["O", 0.9819, 0.6685, 0.0805], ["Ge", 0.3151, 0.0965, 0.7606], ["O", 0.7137, 0.1712, 0.3477], ["O", 0.8678, 0.3493, 0.321], ["O", 0.0511, 0.1391, 0.9689], ["O", 0.4409, 0.2885, 0.8721], ["Mg", 0.2827, 0.9789, 0.2674], ["O", 0.7869, 0.5166, 0.4798], ["O", 0.2499, 0.4127, 0.5757], ["Ge", 0.3763, 0.5843, 0.6478], ["O", 0.0558, 0.5349, 0.6499], ["O", 0.5108, 0.2016, 0.2667], ["Ge", 0.0092, 0.7192, 0.2074], ["O", 0.5604, 0.8952, 0.62], ["O", 0.1486, 0.0439, 0.2345], ["O", 0.2802, 0.8289, 0.3618], ["Ge", 0.995, 0.6405, 0.7258], ["O", 0.7104, 0.2869, 0.1588], ["O", 0.0812, 0.6132, 0.2728], ["Ge", 0.2782, 0.0732, 0.5101], ["O", 0.5057, 0.3533, 0.0812], ["O", 0.0912, 0.3042, 0.6873]]}, "run_times": ["r²SCAN and HSE06 on the channel's crystal in our DFT code (8 atoms): 49 s on 16 vCPUs (AMD EPYC).", "melt, quench and vibrations of the glass with PET-MAD, 6 runs (116 atoms): 2,576 to 3,053 s each on 4 vCPUs (AMD EPYC).", "r²SCAN relaxation of the glass in our DFT code, 6 runs (116 atoms): 198 to 528 s each on 16 vCPUs (AMD EPYC, Intel Xeon).", "levels of the glass in our DFT code, once with HSE06 and twice with dielectric-dependent PBE0, 6 runs (116 atoms): 455 to 645 s each on 16 vCPUs (AMD EPYC).", "melt and quench of the insulator on the channel with PET-MAD, 10 runs (239 atoms): 1,155 to 1,737 s each on 16 vCPUs (AMD EPYC).", "r²SCAN relaxation of the stack in our DFT code, 10 runs (239 atoms): 249 to 513 s each on 16 vCPUs (AMD EPYC, Intel Xeon)."]}